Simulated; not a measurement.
{"fragment": "HCOOH", "formula": "CH2O2", "covered_by": "CO*, 10 in the cell, or 9.1 a nm²", "face": "Ir(211)", "about": "Part of a network of reactions for the thermal atomic layer deposition of Ir on itself. The slab was cut from the crystal at rev-vdW-DF2's lattice (a = 3.859 Å), and is 8.5 Å thick, with its lowest 50% of atoms held. It has (111) terraces three atoms wide, between (100) steps. In rev-vdW-DF2's tests of this slab with Cl, CO and an adatom, a finer k-mesh than the energies' moved an energy of adsorption by up to 0.008 eV (0.4%), a wider cell (where the site was the same) by 0.009 eV (0.5%), and more held layers by 0.02 eV (1.2%), where the percentages are of those energies' mean size.", "method": "Plane-wave PAW DFT in our DFT code. rev-vdW-DF2 made the structures and vibrations, from starts that learned potentials proposed, and r²SCAN+rVV10, optB88-vdW and RPBE are single points on those structures. optB88-vdW is close kin to rev-vdW-DF2, so their agreement shows little. RPBE has no dispersion, so it binds large fragments too weakly, to the slab and to each other. A star marks what is adsorbed. Energies are electronic, with no zero-point energy unless they say so. PET-MAD ran with D3 dispersion. The slab is Ir72, with its lowest 36 atoms held, in a cell of 1.09 nm² by 27.5 Å, with a dipole correction. Its k-mesh is 2×2 shifted for structures and 3×3 shifted for energies, which are extrapolated from a Gaussian smearing of 0.2 eV. Each energy had a search for lower electronic states. rev-vdW-DF2's also tested for a magnet, and the other methods have spin only where it found one. In a bond or a structure the slab's atoms are marked (s) and the layer's (l), and z is from the slab's highest atom under the layer alone. Atoms count as bonded within 1.22 times the sum of their covalent radii plus 0.1 Å, and hollows of different stacking aren't told apart. Wavenumbers are with the slab held still, so by the reduced mass the stretch of a bond to one of its atoms is too low, by up to about half where that atom is much the lighter. The layer is held still too, so the stretch of a heavy atom's bond to one of its light atoms can be several times too low. The layer's copies are spectators, and whatever the equation names is added to them. Every structure has that same count, which stay whole on the slab but are arranged anew, and its energy is taken against the layer alone, as its own search arranged it, which needn't be the lowest way. What is added can squeeze the spectators into the rest of a small cell, which can cost more than on a wide face at this coverage. Only a metal atom that is added, bare or in a complex, may bond to spectators, and not if one of its ligands is their like. Any other bond to one counts as another species, and so as another step. Whether such a layer would form, or last at a process's temperature, isn't tested here.", "the_layer_alone_in_rev-vdW-DF2": {"copies_by_their_bonds": {"C to 1 Ir": 10}}, "known_errors": ["Against 9 binding energies of H, O and small molecules on Ru, Rh and Ir, derived from measurements, the mean absolute error was 0.33 eV (29% of the mean size) in rev-vdW-DF2, 0.49 (43%) in r²SCAN+rVV10, 0.33 (29%) in optB88-vdW and 0.29 (25%) in RPBE. In rev-vdW-DF2, all of them were too strong. RPBE's error is mostly that of NH₃ and two alkanes, which it binds too weakly or not at all. In rev-vdW-DF2, 7 differences between them of over 0.2 eV (0.61 on average) were 25% off, and 100% had the right sign. So rev-vdW-DF2 missed our pass mark (0.2 eV and 25%, with differences under 50% off and 85% right in sign). Trends between faces are barely tested. No measured case had a halogen, a precursor or a large ligand, or was on Mo or a compound.", "That check is of clean faces. Among spectators only two values were checked, water's binding among O on Ru and CO's barrier to burning among O on Rh (with 0.44 of a layer, against the measured 0.5), and the mean absolute error was 0.18 eV (20% of the mean size) in rev-vdW-DF2, 0.33 (37%) in r²SCAN+rVV10, 0.18 (21%) in optB88-vdW and 0.27 (30%) in RPBE. These are too few for a pass.", "A lower arrangement may exist. A fragment that is no step's reactant has seldom had such a start.", "Of 161 random states and tops on covered faces, a search twice as long from another seed found one lower by over 0.1 eV for 29 (18%), by 1.12 eV at most, and only a higher one for 25. It found one for 1 of the 2 that had none.", "In 14 random cases with no spin in the narrower cells, VASP's r²SCAN+rVV10 gave the saddles' heights over their two ends within 0.008 eV of this program's on average (1.0% of their mean size), and 0.04 eV at worst."], "search": "The learned potential PET-MAD relaxed 68 starts, and then 32 changes to the lowest. Some were set aside, as it broke up (1 start). Another learned potential relaxed the lowest again. DFT relaxed 5 of the proposed structures.", "reaction": "HCOOH(g) → HCOOH*", "its_energy_eV": {"covered": {"rev-vdW-DF2": -0.6, "r²SCAN+rVV10": -0.89, "optB88-vdW": -0.68, "RPBE": 0.51, "range": "1.40 eV, 209% of their mean size (0.29 eV without RPBE)", "signs": "differ, but only by RPBE's"}, "clean": {"rev-vdW-DF2": -1.11, "r²SCAN+rVV10": -1.35, "optB88-vdW": -1.12, "RPBE": -0.47}}, "rise_from_the_clean_face_eV": {"rev-vdW-DF2": 0.52, "r²SCAN+rVV10": 0.46, "optB88-vdW": 0.44, "RPBE": 0.99, "range": "0.55 eV, 91% of their mean size (0.08 eV without RPBE)", "signs": "agree"}, "in_rev-vdW-DF2": {"bonded": "O to 1 Ir", "bonded_on_the_clean_face": "O to 1 Ir", "bonds_to_the_slab_Å": {"O1–Ir(s)": [2.25]}, "own_bonds_Å": {"O1–C2": 1.24, "C2–H3": 1.1, "C2–O4": 1.3, "O4–H5": 0.99}, "bader_charge_e": 0.1, "bader_charges_e": {"O1": -1.12, "C2": 1.57, "H3": 0.12, "O4": -1.08, "H5": 0.62}, "work_function_eV": {"the_layer_alone": 6.43, "with_it": 6.1}, "wavenumbers_cm-1": "97 127 138 193 223 293 672 784 1037 1198 1331 1365 1595 3053 3313", "to_the_nearest_spectators_Å": ["H5–O(l) 1.83", "H3–C(l) 2.58", "O1–C(l) 2.75"], "structure_Å": "O1 0.00 0.00 1.31; C2 0.05 0.53 2.43; H3 0.27 1.59 2.60; O4 -0.14 -0.13 3.54; H5 -0.31 -1.09 3.36; Ir(s) 0.49 0.74 -0.75; O(l) -0.59 -2.82 2.84; C(l) 1.30 3.81 1.76; C(l) 2.27 -1.53 1.11"}, "run_times": ["a search for a fragment's layers with the learned potential PET-MAD (116 atoms): 2,679 s on 16 vCPUs (AMD EPYC).", "anneals by molecular dynamics, and relaxations with a learned potential, and not DFT (92 atoms): 145 s on one shared H100.", "relaxations with a learned potential, and not DFT, 2 runs (92 to 97 atoms): 1 to 2 s each on one shared H100.", "rev-vdW-DF2 relaxation of a slab in our DFT code, 9 runs (92 to 97 atoms): 121 to 552 s each on 16 vCPUs (AMD EPYC, Intel Xeon).", "rev-vdW-DF2 single point on a slab in our DFT code, with a search for lower electronic states, 4 runs (92 to 97 atoms): 75 to 515 s each on 16 vCPUs (AMD EPYC, Intel Xeon).", "a search for a fragment's poses with the learned potential PET-MAD (77 atoms): 428 s on 16 vCPUs (AMD EPYC).", "a search for a fragment's poses among spectators with the learned potential PET-MAD (97 atoms): 612 s on 16 vCPUs (Intel Xeon).", "r²SCAN+rVV10 single point on a slab in our DFT code, with a search for lower electronic states, 2 runs (92 to 97 atoms): 301 to 458 s each on 16 vCPUs (Intel Xeon).", "optB88-vdW single point on a slab in our DFT code, with a search for lower electronic states, 2 runs (92 to 97 atoms): 81 to 249 s each on 16 vCPUs (Intel Xeon).", "RPBE single point on a slab in our DFT code, with a search for lower electronic states, 2 runs (92 to 97 atoms): 47 to 48 s each on 16 vCPUs (AMD EPYC).", "rev-vdW-DF2 force constants of an adsorbate by finite differences in our DFT code (97 atoms): 528 s on 16 vCPUs (AMD EPYC)."]}